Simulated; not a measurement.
{"formula": "Zr2I3Cl3", "space_group": "Amm2", "property": "relaxed structure and formation energy", "method": {"name": "r²SCAN+rVV10", "program": "dft", "known_error": "On crystals of molecules or chains in our tests, it missed measured formation enthalpies by 0.07 eV per atom and volumes by 3% on average. Its competing phases and elements may have used any of our builds. Put on one zero, their energies agreed within 0.13 meV per atom in nine of ten, but about one magnetic run in fifty ended in another state."}, "notes": ["A learned potential took the relaxation's first steps, and DFT finished it. No distortion of lower symmetry was looked for, except any that an order of spins or orbitals brings, so the crystal may be unstable against one.", "The values with spin–orbit coupling rest on a further run, with no atom moved. All the others leave it out.", "The hull is built from a list of measured and predicted phases of these elements, in the same method. Most of those were relaxed by a learned potential and then loosely by DFT, which in a few left the potential's cell as it was.", "In our tests the cohesive energies of 22 transition metals missed by 0.4 eV per atom on average, and a compound carries its elements' errors in proportion.", "A label such as I1 counts that element's sites, in the structure's order.", "The formation energy is relative to ω-Zr (lower in r²SCAN+rVV10 than its usual form), solid I₂ and Cl₂ molecules.", "Our list of phases has no other structure of this formula, so none was compared."], "caution": "Some of these results are doubtful; see the notes after them.", "values": {"formation_energy_eV_per_atom": -1.592, "energy_above_hull_meV_per_atom": 22, "cohesive_energy_eV_per_atom": 4.12, "band_gap_eV": 0.29, "gap_is_direct": false, "least_direct_gap_eV": 0.51, "density_g_per_cm3": 4.12, "volume_Å3_per_atom": 33.76, "magnetic_order": "none", "formation_energy_with_spin_orbit_eV_per_atom": -1.584, "band_gap_with_spin_orbit_eV": 0.28, "least_direct_gap_with_spin_orbit_eV": 0.5, "dimensions_of_bonding": 1, "is_polar": true, "nearest_neighbours_Å": {"Zr–Cl": 2.56, "Zr–I": 2.87}, "neighbours": {"Zr": "3 Cl (1 at 2.56 and 2 at 2.58 Å), 3 I (2 at 2.87 and 1 at 2.92 Å) and 2 Zr at 3.03 and 3.24 Å [ZrCl₃I₃ octahedron, angles 81 to 100°]", "I1": "2 Zr at 2.92 Å (67° apart)", "I2": "2 Zr at 2.87 Å (64° apart)", "Cl1": "2 Zr at 2.56 Å (72° apart)", "Cl2": "2 Zr at 2.58 Å (78° apart)"}, "lowest_mixture_of_other_formulas": [{"formula": "ZrI3", "space_group": "Pmmn", "share_of_atoms": 0.5, "formation_energy_eV_per_atom": -1.113, "structure_is_from": "the Materials Project"}, {"formula": "ZrCl4", "space_group": "P2/c", "share_of_atoms": 0.312, "formation_energy_eV_per_atom": -2.161, "structure_is_from": "the Materials Project"}, {"formula": "ZrCl2", "space_group": "R3m", "share_of_atoms": 0.188, "formation_energy_eV_per_atom": -2.04, "structure_is_from": "the Materials Project"}], "energy_above_that_mixture_meV_per_atom": 22}, "structure": {"cell": {"a": 6.266, "b": 12.108, "c": 7.12}, "sites": [["Zr", "4c", 0.2586, 0, 0], ["I", "2a", 0, 0, 0.3406], ["I", "4e", 0.5, 0.1814, 0.1481], ["Cl", "2b", 0.5, 0, 0.7101], ["Cl", "4d", 0, 0.139, 0.8456]], "relaxed_in": "r²SCAN+rVV10", "before_relaxation": {"source": "a calculated one from the Open Quantum Materials Database", "space_group": "Amm2", "cell": {"a": 6.309, "b": 12.631, "c": 7.343}, "sites": [["Zr", "4c", 0.2541, 0, 0], ["I", "2a", 0, 0, 0.3303], ["I", "4e", 0.5, 0.175, 0.1401], ["Cl", "2b", 0.5, 0, 0.7184], ["Cl", "4d", 0, 0.1338, 0.845]]}}, "notes_on_the_results": {"notes": ["With a gap as narrow as this crystal's, r²SCAN+rVV10 can put the wrong valley lowest, as it does in Ge.", "Through its 3 I and 3 Cl, Zr shares faces with 2 Zr.", "The strongest bonds, judged by their lengths, form chains, and the shortest contact between those is I–Cl at 3.88 Å.", "No lower state came from starting with parallel or opposed spins.", "The band gap is indirect, from the zone-boundary point k = (0.5, 0.5, 0.5) to the zone-boundary point k = (0, 1, 0). The least direct gap lies at a point near k = (0.5, 1, 0.24). Here k is in the reciprocal axes of the conventional cell.", "In r²SCAN+rVV10, a gap as narrow as this crystal's is often half the real one, or less."]}, "run_times": {"relaxation_and_ground_state": ["The learned potential PET-MAD, first guess at the structure, which DFT may not use (8 atoms): 12 s on 4 vCPUs (AMD EPYC).", "r²SCAN+rVV10 single point, 6 runs (8 atoms): from 7 s (48 k-points, light settings) to 35 s (36 k-points, spin-polarised) on 4 vCPUs, summing to 1.7 min.", "r²SCAN+rVV10 relaxation, 2 runs (8 atoms): 13 s (72 k-points, 9 steps) and 14 s (126 k-points, 2 steps) on 16 vCPUs.", "r²SCAN+rVV10 single point with band energies (8 atoms, 96 k-points, bands at 97 k-points): 23 s on 16 vCPUs (Intel Xeon).", "r²SCAN+rVV10 single point with band energies, 5 runs (8 atoms, 96 k-points): from 9 s (bands at 10 k-points) to 15 s (bands at 5 k-points) on 4 vCPUs, summing to 60 s.", "r²SCAN+rVV10+SOC single point with band energies (8 atoms, 48 k-points, bands at 12 k-points): 9 s on 16 vCPUs (Intel Xeon).", "Together these used 27 vCPU-minutes."]}}